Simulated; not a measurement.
{"formula": "Sb2S3", "space_group": "Pnma", "property": "the optical frequencies, with the atoms that move in each", "method": {"name": "lattice dynamics at Γ, starting from the crystal as relaxed in B3LYP", "program": "our DFT code", "run_in": "B3LYP", "as_run": ["Our DFT code calculated the vibrations at Γ by perturbation theory in B3LYP, for the relaxed crystal. The force constants come from a coarser k-mesh than usual, and are corrected by the change that r²SCAN shows between the two."], "in_general": "The harmonic frequencies at the zone centre of the primitive cell are calculated in the ground state's own method and magnetic order, for a metal or an insulator. They leave out the longitudinal shift, anharmonicity and the rest of the zone, so they can't show that a crystal is stable. Against 15 or more crystals' measurements, r²SCAN's and HSE06's highest frequency was typically 2 or 3% off, more if soft. Our DFT code gives the force constants, or VASP the forces on displaced atoms, from which our own scripts take them. The scripts impose the crystal's symmetry and the acoustic sum rule, and find the modes."}, "notes": ["Our DFT code calculated the vibrations at Γ by perturbation theory in B3LYP, for the relaxed crystal. The force constants come from a coarser k-mesh than usual, and are corrected by the change that r²SCAN shows between the two."], "caution": "Some of these results are doubtful; see the notes after them.", "values": {"lowest_optical_vibration_at_Γ_in_cm⁻¹": -9, "highest_vibration_at_Γ_without_the_longitudinal_shift_in_cm⁻¹": 353}, "structure": {"cell": {"a": 13.285, "b": 3.888, "c": 11.911}, "sites": [["Sb", "4c", 0.0459, 0.25, 0.173], ["Sb", "4c", 0.374, 0.25, 0.9653], ["S", "4c", 0.0432, 0.25, 0.6163], ["S", "4c", 0.1827, 0.25, 0.3184], ["S", "4c", 0.3765, 0.25, 0.5661]], "relaxed_in": "B3LYP", "starting_structure": "a measured one from the Crystallography Open Database"}, "notes_on_the_results": {"notes": ["Optical vibrations at Γ in cm⁻¹, each with the element that has the largest share of its kinetic energy: 9i (90% Sb), 6i (86% Sb), 12 (98% Sb), 13 (98% Sb), 16 (70% Sb), 18 (73% Sb), 20 (70% Sb), 30 (75% Sb), 33 (75% Sb), 39 (67% Sb), 42 (69% Sb), 50 (83% Sb), 50 (84% Sb), 54 (78% Sb), 59 (77% Sb), 85 (69% Sb), 88 (68% Sb), 95 (82% Sb), 96 (76% S), 96 (73% S), 97 (81% Sb), 111 (70% S), 112 (72% S), 118 (59% Sb), 119 (65% Sb), 130 (72% S), 133 (67% S), 172 (99% S), 172 (99% S), 176 (93% S), 177 (94% S), 193 (96% S), 193 (96% S), 194 (100% S), 194 (100% S), 213 (86% S), 215 (88% S), 217 (84% S), 218 (85% S), 222 (87% S), 222 (87% S), 235 (77% S), 237 (77% S), 244 (84% S), 246 (83% S), 277 (84% S), 279 (85% S), 302 (80% S), 312 (78% S), 314 (85% S), 316 (87% S), 317 (82% S), 321 (81% S), 326 (86% S), 327 (85% S), 350 (79% S), 353 (78% S). In a polar crystal these are the transverse frequencies.", "The lowest frequency is too near zero to tell whether the crystal would distort, since for such a vibration a real one under 20 cm⁻¹ can't be told from an imaginary one.", "By site, the lowest vibration's kinetic energy is 80% Sb2.", "With an imaginary vibration, no element's frequency in step with its copies is given, nor the root mean square of all."], "on_the_method": {"caveats": ["The lowest frequency is too near zero to tell whether the crystal would distort, since for such a vibration a real one under 20 cm⁻¹ can't be told from an imaginary one.", "Its layers, chains or molecules are all but unbound in this functional, so its volume probably depends on where the relaxation stopped."]}}, "run_times": {"this_calculation": ["Our DFT code, B3LYP DFPT Γ-point phonons with their ground state (20 atoms, 6 k-points): 27 min on 32 vCPUs (Intel Xeon).", "Our DFT code, r²SCAN DFPT Γ-point phonons with their ground state, 2 runs (20 atoms): 1.7 min (6 k-points) and 5.2 min (24 k-points) on 16 vCPUs (Intel Xeon).", "Together these used 16 vCPU-hours."]}}